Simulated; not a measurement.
{"reaction": "Mg(NEtMe)2 → MgH(NEtMe) + MeN=CHMe", "what": "β-Hydride elimination from NEtMe in bis(ethylmethylamido)magnesium, in the gas", "ligands": {"NEtMe": "ethylmethylamido"}, "about": "Each species is calculated as one uncharged molecule in vacuum, in its lowest form found, whatever its form in a real solid, liquid or vapour. Molecules are chosen to fill series, and some have never been made.", "series": ["β-Hydride elimination from NEtMe in M(NEtMe)2, in the gas", "β-Hydride elimination from X in MgX2, in the gas"], "method": {"program": "Our DFT code, in Gaussian basis sets, with all electrons and scalar relativity (X2C).", "structures": "Shapes, conformers and spins were searched with the learned potential OrbMol-v2. The lowest few of each spin were then relaxed in PBE0-D3(BJ), which also gave the harmonic vibrations. That used x2c-TZVPPall on C and H, and the energies' basis on other atoms.", "energies": "Single points on those structures, each with a search for lower electronic states, in x2c-TZVPPall (quadruple zeta from K on) with added diffuse functions, and with no counterpoise correction. Open shells are unrestricted, and so is a singlet where that lowers it. Each species has the spin that is lowest in ωB97M-V, which is the main method. ωB97M(2) is a double hybrid.", "CCSD(T)": "On restricted Hartree–Fock orbitals, in x2c-TZVPPall, plus MP2's change on going to x2c-QZVPPall with added diffuse functions. Hf to Hg instead have cc-pwCVTZ-PP and cc-pwCVQZ-PP, with core potentials. The valence is correlated, with any shells just under it, and the rest is frozen. It isn't extrapolated to a complete basis.", "ωB97M-V in PySCF": "A repeat in a second code, PySCF, on the same structures, in def2-TZVPPD, which has core potentials beyond Kr and otherwise no relativity.", "thermal_terms": "An ideal gas at 1 bar, of rigid rotors with PBE0-D3(BJ)'s unscaled harmonic vibrations. The entropy of modes under about 100 cm⁻¹ is damped by Grimme's formula. Only one conformer counts, so entropies and free energies of floppy molecules are rough. All the methods share these terms, and the spin–orbit shift.", "charges_and_bond_orders": "Intrinsic charges and spin populations come from our DFT code's own form of intrinsic atomic orbitals, and bond orders are Wiberg–Mayer indices in similar orbitals.", "spin_orbit_coupling": "Only degenerate radicals' first-order lowering is counted, from their PBE0 orbitals, or for a free atom from our DFT code's built-in PBE atom."}, "check_against_measurements": "This kind of step is unchecked, as the check had no such case. On 16 measured enthalpies of reductive elimination (of H2, CH4, SiH4 or a halogen, mostly from groups 13 and 14), ωB97M-V is off by a mean of 11 kJ/mol (3.7%), and passes the marks that were set beforehand.", "check_of_the_search": "Of 139 random reactions that were searched again, with 2.5 times the effort and other random starts, 0 of 263 species and 2 of 32 saddles came out over 4 kJ/mol lower. The largest fall in a barrier was 41 kJ/mol (13%). The reaction enthalpies moved by a mean of 0.1 kJ/mol (0.04%). That leaves out 1 whose repeat hadn't ended.", "products_less_reactants": {"enthalpy_at_298_K_kJ_per_mol": {"ωB97M-V": 119.0, "PBE0-D3(BJ)": 130.3, "r²SCAN-D4": 126.0, "ωB97M(2)": 120.9, "CCSD(T)": 125.5, "ωB97M-V in PySCF": 119.7}, "agreement": "The 6 values agree on its sign. They span 11 kJ/mol, or 9% of ωB97M-V's.", "its_parts_kJ_per_mol": {"ωB97M-V electronic energy": 137.9, "spin–orbit shift": 0.0, "PBE0-D3(BJ) zero-point energy": -19.6, "heating to 298 K": 0.7}, "PBE0-D3(BJ)_entropy_at_298_K_J_per_mol_K": 175, "ωB97M-V_Gibbs_energy_at_1_bar_kJ_per_mol": {"298 K": 67, "500 K": 28, "700 K": -11}, "D3(BJ)_dispersion's_part_of_PBE0's_value_kJ_per_mol": 12.5}, "barrier": {"path": "One step, in the reactant's spin, in which a hydrogen moves from the ligand's β carbon to the centre, through a four-membered ring. No other mechanism was searched, and one may be faster.", "search": "It's the lowest found in 32 tries with the learned potential OrbMol-v2, refined in PBE0-D3(BJ). Only the potential's own saddle, which lies close by, was followed downhill to both sides.", "check_against_measurements": "This reaction counts as unchecked, as the check had too few cases like it. A check on 9 measured activation energies (of β-hydride elimination from alkyls of B, Al and Ga, and of the decay of SiH4, Si2H6 and GeH4) missed its marks, as only 5 gave a saddle in PBE0. With ωB97M-V added for such saddles, 9 of the same cases give one, and ωB97M-V is off by a mean of 10 kJ/mol (6.3%), and most on Si2H6, whose saddle lies under its products. Its changes between like molecules are 83% off, and too few are clear for a verdict.", "notes": ["In enthalpy the saddle lies below the separate products, so parting those takes more than this barrier."], "from_the_separate_reactants_to_the_saddle_without_tunnelling": {"enthalpy_at_298_K_kJ_per_mol": {"ωB97M-V": 118.9, "PBE0-D3(BJ)": 116.7, "r²SCAN-D4": 104.2, "ωB97M(2)": 121.8, "CCSD(T)": 121.1, "ωB97M-V in PySCF": 118.8}, "agreement": "The 6 values agree on its sign. They span 18 kJ/mol, or 15% of ωB97M-V's.", "its_parts_kJ_per_mol": {"ωB97M-V electronic energy": 134.2, "spin–orbit shift": 0.0, "PBE0-D3(BJ) zero-point energy": -14.2, "heating to 298 K": -1.2}, "PBE0-D3(BJ)_entropy_at_298_K_J_per_mol_K": 0, "ωB97M-V_Gibbs_energy_at_1_bar_kJ_per_mol": {"298 K": 119, "500 K": 118, "700 K": 117}, "D3(BJ)_dispersion's_part_of_PBE0's_value_kJ_per_mol": -1.2}, "saddle_in_PBE0-D3(BJ)": {"imaginary_wavenumber_cm⁻¹": 498, "breaking": [{"bond": "C–H", "length_Å": 1.835, "order": 0.32}, {"bond": "Mg–N", "length_Å": 2.09, "order": 0.13}], "forming": [{"bond": "Mg–H", "length_Å": 1.815, "order": 0.22}], "moving_hydrogen's_intrinsic_charge_e": -0.49, "centre's_intrinsic_charge_e": 1.57, "atoms_Å": "Mg 0.000 0.000 0.000; C -1.945 0.302 2.323; C -0.882 1.232 1.831; N 0.375 0.860 1.868; C 1.334 1.906 1.594; H -2.016 0.414 3.410; H -1.695 -0.742 2.125; H -2.912 0.535 1.881; H -1.142 2.294 1.861; H -1.373 1.185 0.064; H 1.391 2.139 0.511; H 1.089 2.848 2.098; H 2.329 1.589 1.903; C 2.652 -1.614 0.274; C 1.936 -2.030 -0.994; N 0.725 -1.290 -1.200; C 0.096 -1.649 -2.441; H 2.015 -1.754 1.153; H 3.562 -2.196 0.431; H 2.941 -0.559 0.228; H 2.625 -1.900 -1.848; H 1.735 -3.117 -0.949; H -0.822 -1.075 -2.603; H 0.748 -1.465 -3.313; H -0.181 -2.717 -2.483"}}, "rates": {"method": "Transition-state theory for this one path, with no tunnelling or recrossing. It's capped where the step or its reverse would outrun the collisions of hard spheres 5 Å across. It's the forward rate alone, in the high-pressure limit, so a small molecule at a reactor's pressure can be far slower, and a surface far faster. The rates aren't checked against measurements, and an error of 10 kJ/mol changes one 8-fold at 300 °C. The methods share their entropies, whose error can be tenfold too, and isn't in the spread.", "200 °C": {"log10_of_the_rate_per_s": {"ωB97M-V": -0.1, "PBE0-D3(BJ)": 0.2, "r²SCAN-D4": 1.5, "ωB97M(2)": -0.4, "CCSD(T)": -0.3}, "spread_across_methods_in_powers_of_ten": 1.9, "in_ωB97M-V": {"set_by": "the saddle", "ΔH_kJ_per_mol": 119, "log10_of_the_prefactor_of_exp(−ΔH/RT)_per_s": 13.0}}, "300 °C": {"log10_of_the_rate_per_s": {"ωB97M-V": 2.3, "PBE0-D3(BJ)": 2.5, "r²SCAN-D4": 3.7, "ωB97M(2)": 2.1, "CCSD(T)": 2.1}, "spread_across_methods_in_powers_of_ten": 1.6, "in_ωB97M-V": {"set_by": "the saddle", "ΔH_kJ_per_mol": 119, "log10_of_the_prefactor_of_exp(−ΔH/RT)_per_s": 13.2}}, "400 °C": {"log10_of_the_rate_per_s": {"ωB97M-V": 4.0, "PBE0-D3(BJ)": 4.2, "r²SCAN-D4": 5.2, "ωB97M(2)": 3.8, "CCSD(T)": 3.9}, "spread_across_methods_in_powers_of_ten": 1.4, "in_ωB97M-V": {"set_by": "the saddle", "ΔH_kJ_per_mol": 119, "log10_of_the_prefactor_of_exp(−ΔH/RT)_per_s": 13.3}}}, "species": [{"species": "Mg(NEtMe)2", "name": "bis(ethylmethylamido)magnesium", "formula": "C6H16MgN2", "spin": "singlet", "starts_relaxed": {"by the learned potential": 32, "by DFT, until clearly higher": 3}, "in_PBE0-D3(BJ)": {"bonds_to_the_centre": [{"ligand": "NEtMe", "count": 2, "distances_Å": {"Mg–N": 1.904}, "bond_order": 0.38, "relaxed_force_constant_N_per_m": 254, "ligand's_intrinsic_charge_e": -0.8}], "angles_degrees": {"N–Mg–N": [180]}, "centre's_charge_e": {"intrinsic": 1.59, "Bader": 1.68}, "dipole_moment_D": 0.04, "highest_filled_level_eV": -5.18, "orbital_gap_eV": 4.69, "zero_point_energy_kJ_per_mol": 571.7, "entropy_at_298_K_J_per_mol_K": 471, "strongest_harmonic_infrared_bands_[cm⁻¹,km/mol]": [[1225, 187], [1253, 143], [2919, 386], [2931, 439], [2954, 114]], "atoms_Å": "Mg 0.000 0.000 0.000; C 1.951 1.208 1.603; C 0.665 1.926 1.967; N -0.436 1.405 1.210; C -1.674 2.056 1.523; H 2.187 1.339 0.538; H 1.877 0.134 1.823; H 2.812 1.579 2.159; H 0.803 3.009 1.792; H 0.497 1.823 3.055; H -1.953 1.948 2.585; H -1.645 3.140 1.317; H -2.497 1.643 0.933; C -1.919 -1.098 -1.712; C -0.651 -1.870 -2.024; N 0.435 -1.406 -1.210; C 1.655 -2.111 -1.471; H -1.787 -0.025 -1.912; H -2.769 -1.422 -2.314; H -2.213 -1.232 -0.661; H -0.845 -2.947 -1.870; H -0.428 -1.762 -3.101; H 2.468 -1.739 -0.840; H 1.569 -3.194 -1.280; H 1.989 -2.006 -2.518"}}, {"species": "MgH(NEtMe)", "name": "(ethylmethylamido)hydridomagnesium", "formula": "C3H9MgN", "spin": "singlet", "starts_relaxed": {"by the learned potential": 32, "by DFT, until clearly higher": 1}, "in_PBE0-D3(BJ)": {"bonds_to_the_centre": [{"ligand": "H", "count": 1, "distances_Å": {"Mg–H": 1.699}, "bond_order": 0.6, "relaxed_force_constant_N_per_m": 151, "ligand's_intrinsic_charge_e": -0.58}, {"ligand": "NEtMe", "count": 1, "distances_Å": {"Mg–N": 1.906}, "bond_order": 0.33, "relaxed_force_constant_N_per_m": 253, "ligand's_intrinsic_charge_e": -0.82}], "angles_degrees": {"H–Mg–N": [176]}, "centre's_charge_e": {"intrinsic": 1.4, "Bader": 1.6}, "dipole_moment_D": 0.86, "highest_filled_level_eV": -5.43, "orbital_gap_eV": 4.99, "zero_point_energy_kJ_per_mol": 299.3, "entropy_at_298_K_J_per_mol_K": 351, "strongest_harmonic_infrared_bands_[cm⁻¹,km/mol]": [[325, 224], [334, 220], [1630, 234], [2924, 169], [2938, 195]], "atoms_Å": "Mg 0.000 0.000 0.000; H 1.663 -0.206 0.278; C -1.850 1.469 1.646; C -2.672 0.927 0.493; N -1.855 0.166 -0.408; C -2.613 -0.357 -1.509; H -1.395 0.653 2.223; H -2.449 2.051 2.347; H -1.055 2.134 1.284; H -3.497 0.316 0.903; H -3.161 1.773 -0.022; H -3.089 0.436 -2.109; H -1.980 -0.934 -2.189; H -3.425 -1.029 -1.181"}}, {"species": "MeN=CHMe", "name": "N-methylethanimine", "formula": "C3H7N", "smiles": "CC=NC", "spin": "singlet"}], "run_times": ["search over shapes, conformers and spins, with the learned potential OrbMol-v2, 3 runs (11 to 25 atoms): 27 to 127 s each on 4 vCPUs (AMD EPYC).", "PBE0-D3(BJ) relaxations and vibrations, in our DFT code (25 atoms): 263 s on 8 vCPUs (AMD EPYC).", "single points in four functionals, with PBE0's charges and bond orders, in our DFT code, 2 runs (25 atoms): 102 to 134 s each on 8 vCPUs (AMD EPYC).", "PBE0-D3(BJ) relaxations and vibrations, in our DFT code, 2 runs (11 to 14 atoms): 15 to 80 s each on 4 vCPUs (AMD EPYC).", "single points in four functionals, with PBE0's charges and bond orders, in our DFT code, 2 runs (11 to 14 atoms): 34 to 79 s each on 4 vCPUs (AMD EPYC).", "CCSD(T) in a triple-zeta basis, and MP2 in a quadruple-zeta one, in our DFT code, 2 runs (25 atoms): 729 to 836 s each on 32 vCPUs (AMD EPYC, Intel Xeon).", "CCSD(T) in a triple-zeta basis, and MP2 in a quadruple-zeta one, in our DFT code (14 atoms): 38 s on 16 vCPUs (AMD EPYC).", "CCSD(T) in a triple-zeta basis, and MP2 in a quadruple-zeta one, in our DFT code (11 atoms): 12 s on 8 vCPUs (AMD EPYC).", "search for the saddle point, with the learned potential OrbMol-v2 (25 atoms): 422 s on 4 vCPUs (AMD EPYC).", "PBE0-D3(BJ) saddle search and vibrations, in our DFT code (25 atoms): 252 s on 8 vCPUs (Intel Xeon)."]}